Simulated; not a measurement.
{"formula": "GaSb2O6", "space_group": "P4_2/mnm", "property": "orbital make-up of the electronic states", "method": {"name": "r²SCAN, with Löwdin's projections of the states", "program": "our DFT code", "known_error": "In our tests on 61 crystals, our DFT code and VASP agreed within 0.05 eV on a centre and 1 point on a share nine times in ten, but another choice of orbitals often changes a share by 10 to 60% of itself, and typically moves a centre by 0.1 eV, or by 0.3 for an early metal's d and 0.7 for a metal's p."}, "notes": ["Our DFT code projects the states on free atoms' orbitals, made orthogonal by Löwdin's method, and our own script averages over energy, so counts and shares are approximate.", "A shell's centre is the mean energy of the middle 80% of its filled states, over all its element's atoms, and its marks are the means around their 10% and 90% points. Its count includes its share of the bonds, so a formally empty shell has one too.", "What a shell has below the lowest energy that is counted, as in the 2s bands of N, O and F, is left out, so its count can be short.", "Energies are from the Fermi level, and states are counted down to −12 eV, or −17 for Ga 4s and Sb 5s. A shell may have gaps between its marks, so its centre is a mean and needn't be a level. Weight in a distant band can pull a mark far out, and the centre too.", "Densities of states are of both spins, and are converged to about 5%, except beside narrow peaks and in dips. Those at the Fermi level are averaged over about 0.1 eV, so beside a steep edge they take in its tail.", "The rest of the states lies in shells that aren't named, such as most elements' outer s, or in no orbital, as between the atoms.", "These states are calculated without spin–orbit coupling, which would split Sb 5p."], "caution": "The crystal's structure or ground state is in some doubt; see the notes after the results.", "structure": {"cell": {"a": 4.715, "c": 9.469}, "sites": [["Ga", "2a", 0, 0, 0], ["Sb", "4e", 0, 0, 0.3329], ["O", "4f", 0.3026, 0.3026, 0], ["O", "8j", 0.3077, 0.3077, 0.336]], "relaxed_in": "r²SCAN", "starting_structure": "a calculated one from the Alexandria database"}, "values": {"filled_shells": {"Ga 4s": {"electrons_per_atom": 0.6, "centre_eV": -9.31, "lower_mark_eV": -11.3, "upper_mark_eV": -4.4}, "Ga 4p": {"electrons_per_atom": 0.7, "centre_eV": -7.26, "lower_mark_eV": -9.0, "upper_mark_eV": -5.3}, "Sb 5s": {"electrons_per_atom": 1.0, "centre_eV": -10.24, "lower_mark_eV": -12.7, "upper_mark_eV": -0.7}, "Sb 5p": {"electrons_per_atom": 1.1, "centre_eV": -8.02, "lower_mark_eV": -9.6, "upper_mark_eV": -6.1}, "O 2p": {"electrons_per_atom": 4.8, "centre_eV": -6.09, "lower_mark_eV": -9.2, "upper_mark_eV": -4.3}}, "states_at_the_fermi_level_per_eV_per_atom": 0.18, "mean_states_per_eV_per_atom_in_ranges_from_the_fermi_level": {"−1.5 to 0 eV": 0.064, "−0.3 to 0 eV": 0.12, "0 to 0.3 eV": 0.26, "0 to 1.5 eV": 0.19}, "shares_at_the_fermi_level_percent": {"O 2p": 43, "Sb 5s": 39, "Sb 5p": 3, "Ga 4p": 2, "Ga 4s": 1, "the rest": 11}, "states_at_the_fermi_level_per_eV_per_atom_of_its_element": {"Ga 4s": 0.022, "Ga 4p": 0.032, "Sb 5s": 0.31, "Sb 5p": 0.025, "O 2p": 0.11}}, "ground_state": {"method": "r²SCAN", "program": "our DFT code", "energy_above_hull_meV_per_atom": 117, "magnetic_order": "none"}, "notes_on_the_results": {"notes": ["Within 1.5 eV of the Fermi level the density of states, per eV and atom and averaged over about 0.1 eV, is highest (0.32) at +0.30 eV. It stays above half of that from −0.03 to +0.53 eV. Within 1.5 eV of the Fermi level it is lowest (0.025) at the lower end of that range.", "The remaining notes are on the crystal's structure and ground state.", "By the formula's charges, its Sb has a partly filled s shell, so in the real crystal those ions may split into two valences and open a gap. In our tests BaBiO₃, SrBiO₃ and BiO₂ were metals with one Bi site, but had gaps in lower forms with two."]}, "run_times": {"this_property": ["Our DFT code, r²SCAN single point with density of states (18 atoms, 256 k-points, 1,372-point k-mesh for the density of states): 20 s on 16 vCPUs (AMD EPYC)."]}}